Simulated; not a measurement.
{"formula": "Ti3Pt4Bi2Sb2", "space_group": "I-42m", "property": "surface energy and band edges", "of": {"face": "(1 0 1)", "terminations": ["Bi, with Pt at 0.75 Å beneath it as cut", "Pt, with Sb at 0.54 Å beneath it as cut"]}, "method": {"name": "r²SCAN on a slab, with HSE06 for the band edges that are marked so", "program": "dft", "known_error": "In our tests on ten faces, ionisation energies were on average 0.4 eV off in HSE06 and 0.8 in r²SCAN, and up to 1.1 and 1.7 too low (MgO), and seven faces' affinities 0.3 and 0.4 eV off on average, and up to 0.9 and 1.2; the surface energy is untested."}, "notes": ["The band edges given are the crystal's own.", "The surface stress is rough: in our test on one face of a metal, it went from 0.8 to 1.9 N/m with the mesh and the thickness.", "The slab's two sides differ, so its energy and stress are their means, and any pair of numbers is in the order of the terminations.", "The slab is bare and stoichiometric. A learned potential (PET-OMat) chose its cut and starting positions, from which r²SCAN relaxed it, with its middle held. A reconstruction may have been missed."], "caution": "Some of these results are doubtful; see the notes after them.", "values": {"mean_surface_energy_J_per_m2": 1.33, "ionisation_energy_eV": [4.51, 4.65], "electron_affinity_eV": [3.82, 3.95], "ionisation_energy_hse06_eV": [4.56, 4.81], "electron_affinity_hse06_eV": [3.61, 3.85], "work_function_eV": [4.28, 4.42], "mean_tensile_surface_stress_averaged_over_directions_N_per_m": 1.2, "outer_atoms_move_out_from_slab_middle_A": [{"Bi": -0.08}, {"Pt": -0.22}]}, "structure": {"cell": {"a": 6.258, "c": 12.417}, "sites": [["Ti", "2a", 0, 0, 0], ["Ti", "4d", 0, 0.5, 0.25], ["Pt", "8i", 0.2304, 0.2304, 0.1356], ["Bi", "4c", 0, 0.5, 0], ["Sb", "4e", 0, 0, 0.2688]], "relaxed_in": "r²SCAN", "starting_structure": "a calculated one from the Open Quantum Materials Database", "slab": {"atoms": 33, "thickness_A": 16.8, "surface_cell": {"a": 6.26, "b": 7.62, "gamma": 114.2}}}, "ground_state": {"method": "r²SCAN", "program": "dft", "energy_above_hull_meV_per_atom": 16, "magnetic_order": "none"}, "notes_on_the_results": {"notes": ["The slab has no gap, because its faces have states of their own or charge passes between them. Moments or a larger reconstruction could open a gap and lower the energy.", "HSE06 was run on a mesh that is coarse for a slab with no gap, so its band edges are less sure.", "The cut breaks 4.6 Pt–Bi (2.79 Å), 4.6 Pt–Sb (2.67 Å), 4.6 Ti–Bi (3.10 to 3.13 Å), 4.6 Ti–Pt (2.64 Å) and 4.6 Ti–Sb (3.14 Å) bonds per nm², for the two new faces together.", "The values leave out spin–orbit coupling, which takes the crystal's gap from 0.70 to 0.66 eV, and can move both band edges.", "Another cut of this face gives 1.32 J/m², as the mean of its two sides.", "Another cut of this face gives 1.33 J/m².", "The remaining notes are on the crystal's structure and ground state.", "Without spin–orbit coupling, a narrow gap in r²SCAN of a compound of Sb, Te, Hg or Tl can be too wide as well as too narrow."]}, "run_times": {"this_property": ["The learned potential PET-OMat, first guess at the structure, which DFT may not use (11 atoms): 13 s on 4 vCPUs (AMD EPYC).", "The learned potential PET-OMat, screening and relaxations of candidate slabs, 3 runs (at most 128 atoms): from 35 s (1 face) to 4.8 min (12 faces) on 16 vCPUs, summing to 6.7 min.", "r²SCAN single point, 32 runs: from 24 s (22 atoms, 12 k-points, cell with vacuum) to 10 min (66 atoms, 45 k-points, cell with vacuum) on 16 vCPUs (Intel Xeon), summing to 67 min.", "r²SCAN single point, 5 runs: from 26 s (11 atoms, 128 k-points) to 98 s (22 atoms, 105 k-points) on 4 vCPUs (Intel Xeon), summing to 4.7 min.", "r²SCAN relaxation in a fixed cell, 16 runs (cell with vacuum): from 44 s (22 atoms, 12 k-points, 6 steps) to 6.5 min (66 atoms, 18 k-points, 4 steps) on 16 vCPUs (Intel Xeon), summing to 39 min.", "HSE06 single point with band energies (11 atoms, 75 k-points, bands at 6 k-points): 65 s on 16 vCPUs (Intel Xeon).", "r²SCAN single point with band energies (11 atoms, 75 k-points, bands at 1 k-point): 15 s on 4 vCPUs (Intel Xeon).", "r²SCAN single point with band energies, 3 runs (66 atoms, cell with vacuum): from 4.7 min (15 k-points, bands at 14 k-points) to 10 min (45 k-points, bands at 17 k-points) on 16 vCPUs (Intel Xeon), summing to 20 min.", "HSE06 single point, 6 runs (cell with vacuum): from 3.5 min (22 atoms, 12 k-points) to 12 min (44 atoms, 8 k-points) on 16 vCPUs (Intel Xeon), summing to 51 min.", "Together these used 50 vCPU-hours.", "These runs were for 7 cuts of its faces together."]}}